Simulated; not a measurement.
{"formula": "LiCa2Si3", "space_group": "Pnnm", "property": "orbital make-up of the electronic states", "method": {"name": "r²SCAN, with Löwdin's projections of the states", "program": "our DFT code", "known_error": "In our tests on 61 crystals, our DFT code and VASP agreed within 0.05 eV on a centre and 1 point on a share nine times in ten, but another choice of orbitals often changes a share by 10 to 60% of itself, and typically moves a centre by 0.1 eV, or by 0.3 for an early metal's d and 0.7 for a metal's p."}, "notes": ["Our DFT code projects the states on free atoms' orbitals, made orthogonal by Löwdin's method, and our own script averages over energy, so counts and shares are approximate.", "A shell's centre is the mean energy of the middle 80% of its filled states, over all its element's atoms, and its marks are the means around their 10% and 90% points. Its count includes its share of the bonds, so a formally empty shell has one too.", "Energies are from the Fermi level, and states are counted down to −17 eV. A shell may have gaps between its marks, so its centre is a mean and needn't be a level. Weight in a distant band can pull a mark far out, and the centre too.", "Densities of states are of both spins, and are converged to about 5%, except beside narrow peaks and in dips. Those at the Fermi level are averaged over about 0.1 eV, so beside a steep edge they take in its tail.", "The rest of the states lies in shells that aren't named, such as most elements' outer s, or in no orbital, as between the atoms. Most metals' empty p shells aren't projected on, so their neighbours' counts and shares take in part of that weight.", "The empty d shell of Ca is projected on for the shares, and not for the counts.", "The d shell of Ca is wide enough to take in part of the neighbours' states, so its weight at the Fermi level can be too high."], "caution": "The crystal's structure or ground state is in some doubt; see the notes after the results.", "values": {"filled_shells": {"Si 3p": {"electrons_per_atom": 3.5, "centre_eV": -2.63, "lower_mark_eV": -6.4, "upper_mark_eV": -0.8}}, "states_at_the_fermi_level_per_eV_per_atom": 0.17, "mean_states_per_eV_per_atom_in_ranges_from_the_fermi_level": {"−1.5 to 0 eV": 0.39, "−0.3 to 0 eV": 0.2, "0 to 0.3 eV": 0.16, "0 to 1.5 eV": 0.32}, "shares_at_the_fermi_level_percent": {"Si 3p": 55, "Ca 3d": 36, "the rest": 9}, "states_at_the_fermi_level_per_eV_per_atom_of_its_element": {"Ca 3d": 0.19, "Si 3p": 0.19}}, "structure": {"cell": {"a": 10.496, "b": 11.23, "c": 4.378}, "sites": [["Li", "4g", 0.1398, 0.2186, 0], ["Ca", "4g", 0.178, 0.9265, 0], ["Ca", "4g", 0.4495, 0.1507, 0], ["Si", "4g", 0.1081, 0.4609, 0], ["Si", "4g", 0.2446, 0.6329, 0], ["Si", "4g", 0.4651, 0.5985, 0]], "relaxed_in": "r²SCAN", "starting_structure": "a measured one from the Crystallography Open Database"}, "ground_state": {"method": "r²SCAN", "program": "our DFT code", "energy_above_hull_meV_per_atom": 0, "magnetic_order": "none"}, "notes_on_the_results": {"notes": ["Within 1.5 eV of the Fermi level the density of states, per eV and atom and averaged over about 0.1 eV, is highest (0.68) at −1.40 eV. Within 1.5 eV of the Fermi level it is lowest (0.087) at +0.85 eV.", "The remaining notes are on the crystal's structure and ground state.", "Learned potentials relaxed some other structures of this formula and put them higher, and DFT didn't calculate them, so one may still be lower."]}, "run_times": {"this_property": ["Our DFT code, r²SCAN single point with density of states, 2 runs (24 atoms, 128 k-points, 630-point k-mesh for the density of states): 50 to 69 s each on 16 vCPUs (AMD EPYC).", "Of these, the runs added for the analysis of the shells (methods run: r²SCAN) used 18 vCPU-minutes.", "Of these, the runs added for the analysis of the Fermi level (methods run: r²SCAN) used 13 vCPU-minutes.", "A calculation may also rest on runs that weren't added for it."]}}